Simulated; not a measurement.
{"series": "recombinative desorption, as the reaction changes (crystal: 4H-SiC; face: (000-1) with bilayer steps; cover of the other sites: H; site: an atom of a step's edge and the lower terrace's nearest)", "what_changes": "the reaction", "about": "These values are gathered from the members' own records, and the series may have further members that aren't given here. A pair of members is compared in the methods that have both. The methods disagree on it if two put it in opposite orders, each by more than any stated margin, and it's otherwise too close to tell if one is within that margin. Signs are counted likewise. A percentage is null where the mean size is within the margin. Agreement between methods doesn't show that they're right.", "quantities": [{"quantity": "the barrier from the lowest earlier minimum on the surface to the saddle, in eV", "methods_and_checks": [{"for": ["Br* + H* → HBr(g), at an atom of a step's edge and the lower terrace's nearest (Si–Br and C–H)", "Cl* + H* → HCl(g), at an atom of a step's edge and the lower terrace's nearest (Si–Cl and C–H)", "H* + H* → H₂(g), at an atom of a step's edge and the lower terrace's nearest (Si–H and C–H)"], "about": "Plane-wave PAW DFT on slabs in the DFT code, with no zero-point terms. A learned potential proposed the structures, r²SCAN+rVV10 converged them, and any other method is a single point on those. This sort of step missed our check against measurements. Against 6 measured barriers to the desorption of H₂ from Si, Ge and diamond, and of HCl and HBr from Ge, with zero-point terms added and the lowest of our mechanisms for each, r²SCAN+rVV10 was off by 0.33 eV on average (15% of their mean size), and too high in 4. On the same structures the error was 0.34 eV (15%) in HSE06-D3(BJ), 0.43 eV (19%) in rev-vdW-DF2, 0.49 eV (21%) in RPBE. Of 8 differences over 0.3 eV between those cases, r²SCAN+rVV10 had the right sign in 8, and was off by 0.63 eV (39%) on average. Most of the references rest on desorption peaks with an assumed prefactor, and are uncertain by about 15%. The largest misses, on diamond, are each for one mechanism. RPBE has no dispersion term, so can put a state that dispersion binds, as it does a large adsorbed molecule, far too high. The methods' agreement is therefore also counted without it."}, {"for": ["CH₃* + H* → CH₄(g), at an atom of a step's edge and the lower terrace's nearest (Si–CH₃ and C–H)", "F* + H* → HF(g), at an atom of a step's edge and the lower terrace's nearest (Si–F and C–H)"], "about": "Plane-wave PAW DFT on slabs in the DFT code, with no zero-point terms. A learned potential proposed the structures, r²SCAN+rVV10 converged them, and any other method is a single point on those. This sort of step missed our check against measurements. Against 6 measured barriers to the desorption of H₂ from Si, Ge and diamond, and of HCl and HBr from Ge, with zero-point terms added and the lowest of our mechanisms for each, r²SCAN+rVV10 was off by 0.33 eV on average (15% of their mean size), and too high in 4. On the same structures the error was 0.34 eV (15%) in HSE06-D3(BJ), 0.43 eV (19%) in rev-vdW-DF2, 0.49 eV (21%) in RPBE. Of 8 differences over 0.3 eV between those cases, r²SCAN+rVV10 had the right sign in 8, and was off by 0.63 eV (39%) on average. Most of the references rest on desorption peaks with an assumed prefactor, and are uncertain by about 15%. The largest misses, on diamond, are each for one mechanism. RPBE has no dispersion term, so can put a state that dispersion binds, as it does a large adsorbed molecule, far too high. The methods' agreement is therefore also counted without it. A value “on a cluster” is a hybrid's on the slab, corrected to the named method on a cluster that is cut from it, and so isn't independent of that hybrid's."}], "members": [{"member": "Br* + H* → HBr(g), at an atom of a step's edge and the lower terrace's nearest (Si–Br and C–H)", "note": "Its own record lists a doubt.", "r²SCAN+rVV10": 4.13, "HSE06-D3(BJ)": 4.34, "rev-vdW-DF2": 3.94, "RPBE": 3.74}, {"member": "CH₃* + H* → CH₄(g), at an atom of a step's edge and the lower terrace's nearest (Si–CH₃ and C–H)", "note": "Its own record lists a doubt.", "r²SCAN+rVV10": 3.25, "HSE06-D3(BJ)": 3.3, "rev-vdW-DF2": 3.09, "RPBE": 3.1, "ωB97M-V on a cluster": 3.45}, {"member": "Cl* + H* → HCl(g), at an atom of a step's edge and the lower terrace's nearest (Si–Cl and C–H)", "note": "Its own record lists a doubt. Its saddle is very loose, or another motion's.", "r²SCAN+rVV10": 4.18, "HSE06-D3(BJ)": 4.36, "rev-vdW-DF2": 4.03, "RPBE": 3.79}, {"member": "F* + H* → HF(g), at an atom of a step's edge and the lower terrace's nearest (Si–F and C–H)", "note": "Its own record lists a doubt. Its saddle is very loose, or another motion's.", "r²SCAN+rVV10": 4.78, "HSE06-D3(BJ)": 4.77, "rev-vdW-DF2": 4.57, "RPBE": 4.53, "ωB97M-V on a cluster": 4.81}, {"member": "H* + H* → H₂(g), at an atom of a step's edge and the lower terrace's nearest (Si–H and C–H)", "note": "No path was found."}], "agreement": {"margin": 0.03, "all methods but RPBE and ωB97M-V on a cluster": {"on_each_member's_sign": {"agree": 4, "disagree": 0}, "on_each_pair's_order": {"agree": 5, "disagree": 0, "too_close_to_tell": 1}}, "all methods": {"on_each_member's_sign": {"agree": 4, "disagree": 0}, "on_each_pair's_order": {"agree": 5, "disagree": 0, "too_close_to_tell": 1}}, "HSE06-D3(BJ) against r²SCAN+rVV10": {"on_each_member's_sign": {"agree": 4, "disagree": 0}, "on_each_pair's_order": {"agree": 5, "disagree": 0, "too_close_to_tell": 1}, "mean_difference": 0.107, "mean_absolute_difference_as_percent_of_the_mean_size": 2.8, "mean_absolute_difference_in_changes_between_members_as_percent_of_their_mean_size": 17.0}, "rev-vdW-DF2 against r²SCAN+rVV10": {"on_each_member's_sign": {"agree": 4, "disagree": 0}, "on_each_pair's_order": {"agree": 6, "disagree": 0}, "mean_difference": -0.177, "mean_absolute_difference_as_percent_of_the_mean_size": 4.3, "mean_absolute_difference_in_changes_between_members_as_percent_of_their_mean_size": 4.5}, "RPBE against r²SCAN+rVV10": {"on_each_member's_sign": {"agree": 4, "disagree": 0}, "on_each_pair's_order": {"agree": 6, "disagree": 0}, "mean_difference": -0.295, "mean_absolute_difference_as_percent_of_the_mean_size": 7.2, "mean_absolute_difference_in_changes_between_members_as_percent_of_their_mean_size": 18.5}, "ωB97M-V on a cluster against r²SCAN+rVV10": {"on_each_member's_sign": {"agree": 2, "disagree": 0}, "on_each_pair's_order": {"agree": 1, "disagree": 0}, "mean_difference": 0.115, "mean_absolute_difference_as_percent_of_the_mean_size": 2.9, "mean_absolute_difference_in_changes_between_members_as_percent_of_their_mean_size": 11.1}}}, {"quantity": "the largest rise on the whole way from the reactants to the products, any desorption included, in eV", "methods_and_checks": [{"for": ["Br* + H* → HBr(g), at an atom of a step's edge and the lower terrace's nearest (Si–Br and C–H)", "Cl* + H* → HCl(g), at an atom of a step's edge and the lower terrace's nearest (Si–Cl and C–H)", "H* + H* → H₂(g), at an atom of a step's edge and the lower terrace's nearest (Si–H and C–H)"], "about": "Plane-wave PAW DFT on slabs in the DFT code, with no zero-point terms. A learned potential proposed the structures, r²SCAN+rVV10 converged them, and any other method is a single point on those. This sort of step missed our check against measurements. Against 6 measured barriers to the desorption of H₂ from Si, Ge and diamond, and of HCl and HBr from Ge, with zero-point terms added and the lowest of our mechanisms for each, r²SCAN+rVV10 was off by 0.33 eV on average (15% of their mean size), and too high in 4. On the same structures the error was 0.34 eV (15%) in HSE06-D3(BJ), 0.43 eV (19%) in rev-vdW-DF2, 0.49 eV (21%) in RPBE. Of 8 differences over 0.3 eV between those cases, r²SCAN+rVV10 had the right sign in 8, and was off by 0.63 eV (39%) on average. Most of the references rest on desorption peaks with an assumed prefactor, and are uncertain by about 15%. The largest misses, on diamond, are each for one mechanism. RPBE has no dispersion term, so can put a state that dispersion binds, as it does a large adsorbed molecule, far too high. The methods' agreement is therefore also counted without it."}, {"for": ["CH₃* + H* → CH₄(g), at an atom of a step's edge and the lower terrace's nearest (Si–CH₃ and C–H)", "F* + H* → HF(g), at an atom of a step's edge and the lower terrace's nearest (Si–F and C–H)"], "about": "Plane-wave PAW DFT on slabs in the DFT code, with no zero-point terms. A learned potential proposed the structures, r²SCAN+rVV10 converged them, and any other method is a single point on those. This sort of step missed our check against measurements. Against 6 measured barriers to the desorption of H₂ from Si, Ge and diamond, and of HCl and HBr from Ge, with zero-point terms added and the lowest of our mechanisms for each, r²SCAN+rVV10 was off by 0.33 eV on average (15% of their mean size), and too high in 4. On the same structures the error was 0.34 eV (15%) in HSE06-D3(BJ), 0.43 eV (19%) in rev-vdW-DF2, 0.49 eV (21%) in RPBE. Of 8 differences over 0.3 eV between those cases, r²SCAN+rVV10 had the right sign in 8, and was off by 0.63 eV (39%) on average. Most of the references rest on desorption peaks with an assumed prefactor, and are uncertain by about 15%. The largest misses, on diamond, are each for one mechanism. RPBE has no dispersion term, so can put a state that dispersion binds, as it does a large adsorbed molecule, far too high. The methods' agreement is therefore also counted without it. A value “on a cluster” is a hybrid's on the slab, corrected to the named method on a cluster that is cut from it, and so isn't independent of that hybrid's."}], "members": [{"member": "Br* + H* → HBr(g), at an atom of a step's edge and the lower terrace's nearest (Si–Br and C–H)", "note": "Its own record lists a doubt.", "r²SCAN+rVV10": 4.56, "HSE06-D3(BJ)": 4.85, "rev-vdW-DF2": 4.43, "RPBE": 3.84}, {"member": "CH₃* + H* → CH₄(g), at an atom of a step's edge and the lower terrace's nearest (Si–CH₃ and C–H)", "note": "Its own record lists a doubt.", "r²SCAN+rVV10": 3.25, "HSE06-D3(BJ)": 3.44, "rev-vdW-DF2": 3.13, "RPBE": 3.1, "ωB97M-V on a cluster": 3.45}, {"member": "Cl* + H* → HCl(g), at an atom of a step's edge and the lower terrace's nearest (Si–Cl and C–H)", "note": "Its own record lists a doubt.", "r²SCAN+rVV10": 4.59, "HSE06-D3(BJ)": 4.81, "rev-vdW-DF2": 4.46, "RPBE": 3.9}, {"member": "F* + H* → HF(g), at an atom of a step's edge and the lower terrace's nearest (Si–F and C–H)", "note": "Its own record lists a doubt.", "r²SCAN+rVV10": 5.08, "HSE06-D3(BJ)": 5.11, "rev-vdW-DF2": 4.88, "RPBE": 4.53}, {"member": "H* + H* → H₂(g), at an atom of a step's edge and the lower terrace's nearest (Si–H and C–H)", "note": "No path was found."}], "agreement": {"margin": 0.03, "all methods but RPBE and ωB97M-V on a cluster": {"on_each_member's_sign": {"agree": 4, "disagree": 0}, "on_each_pair's_order": {"agree": 5, "disagree": 0, "too_close_to_tell": 1}}, "all methods": {"on_each_member's_sign": {"agree": 4, "disagree": 0}, "on_each_pair's_order": {"agree": 5, "disagree": 1}}, "HSE06-D3(BJ) against r²SCAN+rVV10": {"on_each_member's_sign": {"agree": 4, "disagree": 0}, "on_each_pair's_order": {"agree": 5, "disagree": 0, "too_close_to_tell": 1}, "mean_difference": 0.182, "mean_absolute_difference_as_percent_of_the_mean_size": 4.2, "mean_absolute_difference_in_changes_between_members_as_percent_of_their_mean_size": 14.7}, "rev-vdW-DF2 against r²SCAN+rVV10": {"on_each_member's_sign": {"agree": 4, "disagree": 0}, "on_each_pair's_order": {"agree": 5, "disagree": 0, "too_close_to_tell": 1}, "mean_difference": -0.145, "mean_absolute_difference_as_percent_of_the_mean_size": 3.3, "mean_absolute_difference_in_changes_between_members_as_percent_of_their_mean_size": 4.3}, "RPBE against r²SCAN+rVV10": {"on_each_member's_sign": {"agree": 4, "disagree": 0}, "on_each_pair's_order": {"agree": 5, "disagree": 0, "too_close_to_tell": 1}, "mean_difference": -0.527, "mean_absolute_difference_as_percent_of_the_mean_size": 12.1, "mean_absolute_difference_in_changes_between_members_as_percent_of_their_mean_size": 33.5}}}, {"quantity": "the reaction energy, in eV", "methods_and_checks": [{"for": ["Br* + H* → HBr(g), at an atom of a step's edge and the lower terrace's nearest (Si–Br and C–H)", "Cl* + H* → HCl(g), at an atom of a step's edge and the lower terrace's nearest (Si–Cl and C–H)", "H* + H* → H₂(g), at an atom of a step's edge and the lower terrace's nearest (Si–H and C–H)"], "about": "Plane-wave PAW DFT on slabs in the DFT code, with no zero-point terms. A learned potential proposed the structures, r²SCAN+rVV10 converged them, and any other method is a single point on those. This sort of step missed our check against measurements. Against 6 measured barriers to the desorption of H₂ from Si, Ge and diamond, and of HCl and HBr from Ge, with zero-point terms added and the lowest of our mechanisms for each, r²SCAN+rVV10 was off by 0.33 eV on average (15% of their mean size), and too high in 4. On the same structures the error was 0.34 eV (15%) in HSE06-D3(BJ), 0.43 eV (19%) in rev-vdW-DF2, 0.49 eV (21%) in RPBE. Of 8 differences over 0.3 eV between those cases, r²SCAN+rVV10 had the right sign in 8, and was off by 0.63 eV (39%) on average. Most of the references rest on desorption peaks with an assumed prefactor, and are uncertain by about 15%. The largest misses, on diamond, are each for one mechanism. RPBE has no dispersion term, so can put a state that dispersion binds, as it does a large adsorbed molecule, far too high. The methods' agreement is therefore also counted without it."}, {"for": ["CH₃* + H* → CH₄(g), at an atom of a step's edge and the lower terrace's nearest (Si–CH₃ and C–H)", "F* + H* → HF(g), at an atom of a step's edge and the lower terrace's nearest (Si–F and C–H)"], "about": "Plane-wave PAW DFT on slabs in the DFT code, with no zero-point terms. A learned potential proposed the structures, r²SCAN+rVV10 converged them, and any other method is a single point on those. This sort of step missed our check against measurements. Against 6 measured barriers to the desorption of H₂ from Si, Ge and diamond, and of HCl and HBr from Ge, with zero-point terms added and the lowest of our mechanisms for each, r²SCAN+rVV10 was off by 0.33 eV on average (15% of their mean size), and too high in 4. On the same structures the error was 0.34 eV (15%) in HSE06-D3(BJ), 0.43 eV (19%) in rev-vdW-DF2, 0.49 eV (21%) in RPBE. Of 8 differences over 0.3 eV between those cases, r²SCAN+rVV10 had the right sign in 8, and was off by 0.63 eV (39%) on average. Most of the references rest on desorption peaks with an assumed prefactor, and are uncertain by about 15%. The largest misses, on diamond, are each for one mechanism. RPBE has no dispersion term, so can put a state that dispersion binds, as it does a large adsorbed molecule, far too high. The methods' agreement is therefore also counted without it. A value “on a cluster” is a hybrid's on the slab, corrected to the named method on a cluster that is cut from it, and so isn't independent of that hybrid's."}], "members": [{"member": "Br* + H* → HBr(g), at an atom of a step's edge and the lower terrace's nearest (Si–Br and C–H)", "note": "Its own record lists a doubt.", "r²SCAN+rVV10": 4.56, "HSE06-D3(BJ)": 4.85, "rev-vdW-DF2": 4.43, "RPBE": 3.84}, {"member": "CH₃* + H* → CH₄(g), at an atom of a step's edge and the lower terrace's nearest (Si–CH₃ and C–H)", "note": "Its own record lists a doubt.", "r²SCAN+rVV10": 3.2, "HSE06-D3(BJ)": 3.44, "rev-vdW-DF2": 3.13, "RPBE": 2.55}, {"member": "Cl* + H* → HCl(g), at an atom of a step's edge and the lower terrace's nearest (Si–Cl and C–H)", "note": "Its own record lists a doubt.", "r²SCAN+rVV10": 4.59, "HSE06-D3(BJ)": 4.81, "rev-vdW-DF2": 4.46, "RPBE": 3.9}, {"member": "F* + H* → HF(g), at an atom of a step's edge and the lower terrace's nearest (Si–F and C–H)", "note": "Its own record lists a doubt.", "r²SCAN+rVV10": 5.08, "HSE06-D3(BJ)": 5.11, "rev-vdW-DF2": 4.88, "RPBE": 4.45}, {"member": "H* + H* → H₂(g), at an atom of a step's edge and the lower terrace's nearest (Si–H and C–H)", "note": "Its own record lists a doubt.", "r²SCAN+rVV10": 3.57, "HSE06-D3(BJ)": 3.82, "rev-vdW-DF2": 3.48, "RPBE": 3.24}], "agreement": {"margin": 0.03, "all methods but RPBE": {"on_each_member's_sign": {"agree": 5, "disagree": 0}, "on_each_pair's_order": {"agree": 9, "disagree": 0, "too_close_to_tell": 1}}, "all methods": {"on_each_member's_sign": {"agree": 5, "disagree": 0}, "on_each_pair's_order": {"agree": 9, "disagree": 1}}, "HSE06-D3(BJ) against r²SCAN+rVV10": {"on_each_member's_sign": {"agree": 5, "disagree": 0}, "on_each_pair's_order": {"agree": 9, "disagree": 0, "too_close_to_tell": 1}, "mean_difference": 0.206, "mean_absolute_difference_as_percent_of_the_mean_size": 4.9, "mean_absolute_difference_in_changes_between_members_as_percent_of_their_mean_size": 11.5}, "rev-vdW-DF2 against r²SCAN+rVV10": {"on_each_member's_sign": {"agree": 5, "disagree": 0}, "on_each_pair's_order": {"agree": 9, "disagree": 0, "too_close_to_tell": 1}, "mean_difference": -0.124, "mean_absolute_difference_as_percent_of_the_mean_size": 3.0, "mean_absolute_difference_in_changes_between_members_as_percent_of_their_mean_size": 6.3}, "RPBE against r²SCAN+rVV10": {"on_each_member's_sign": {"agree": 5, "disagree": 0}, "on_each_pair's_order": {"agree": 9, "disagree": 0, "too_close_to_tell": 1}, "mean_difference": -0.604, "mean_absolute_difference_as_percent_of_the_mean_size": 14.4, "mean_absolute_difference_in_changes_between_members_as_percent_of_their_mean_size": 17.6}}}]}